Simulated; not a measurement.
{"material": "amorphous SiO₂/largely crystalline HfO₂ with an oxide layer of 75% Ba and 25% Y", "family": "dipole layers between amorphous silica and largely crystalline hafnia", "design": {"dopant": "Ba", "codopant": "Y", "share": 25}, "added_cations_1e14_per_cm2": {"Ba": 5.44, "Y": 1.81}, "method": "Learned potentials made this structure. NEP89 quenched the two films, and PET-MAD relaxed them, and then, with every mass set to 25 u, melted the middle of the stack at 5000 K, held it at 3200 K for 4.5 ps, cooled it to 1400 K in 9 ps and then to 100 K, and relaxed it. r²SCAN at 500 eV (PAW, Γ point, dipole correction) then relaxed it for up to 12 steps, towards 0.12 eV/Å. Atoms tagged 0 stayed where the potentials put them, and those tagged 2 moved as one body. The undoped stacks' and crystalline oxides' values were calculated beforehand in the DFT code, with the same PAW files. A threshold shift is the vacuum step of a blank, which is the same stack with a layer of HfO₂, less this stack's.", "check_against_measurements": "This method missed its check: for six elements, differences between mean shifts were 0.32 V off, where 0.25 was allowed and predicting no change gives 0.44. That supports a large change's direction, and not its size. The other quantities are unchecked. No measured shift was compared for Ba. Measured with Y alone, in other stacks: −0.14 V for 0.1 nm of its oxide, and −0.22 V for 0.7 nm (Zheng et al., IEEE Transactions on Electron Devices, 2022).", "limits": "There is no silicon channel, gate metal or fixed charge, and the layer was put at the interface by hand. The potentials have no explicit long-range electrostatics. PET-MAD's energies favour large dipoles more than r²SCAN's do, so it probably exaggerates differences between layers. The slab's free faces can set its gap. The melt's height is fixed by an assumed volume for each oxide, which the added thickness mostly repeats.", "note": "This is one small glass. Its step scatters from glass to glass by 0.6 to 1.2 V, depending on the layer, so only the mean of many is a prediction. A state's shares are as the DFT code divides it among the atoms, and another division would give other shares.", "zero_of_the_shifts": "The blank only adds HfO₂ to HfO₂, which should shift nothing, yet its vacuum step lies 0.26 ± 0.05 V from that of the stack with no layer, for an unknown cause. So the zero of these shifts is unsure by about that much, and those from the blank were mostly more negative than the measured ones.", "threshold_shift_of_all_cells_V": {"mean": -1.22, "standard_error": 0.086, "cells": 128, "mean_from_the_stack_with_no_layer": -0.955}, "r2SCAN": {"vacuum_step_hafnia_less_silica_eV": -1.138, "slab_gap_eV": 3.732, "highest_filled_state_shares": {"O": 0.94, "Si": 0.05, "Hf": 0.0, "Ba": 0.01, "Y": 0.0}, "lowest_empty_state_shares": {"O": 0.42, "Si": 0.0, "Hf": 0.54, "Ba": 0.03, "Y": 0.0}, "threshold_shift_V": 0.364, "largest_force_left_eV_per_angstrom": 0.287, "dopants": {"Ba": {"effective_coordination_number": 5.31, "oxygen_bond_angstrom": 2.692, "share_of_its_oxygens_on_Si": 0.58, "share_of_its_oxygens_on_Hf": 0.46}, "Y": {"effective_coordination_number": 4.32, "oxygen_bond_angstrom": 2.202, "share_of_its_oxygens_on_Si": 0.67, "share_of_its_oxygens_on_Hf": 0.22}}, "Si_O_Si_bridges": 41, "oxygens_on_one_Si": 14, "O_O_bonds": 0}, "structure_from_the_learned_potentials": {"cell_angstrom": [10.5, 10.5, 30.0], "elements": "O O O O O O Si O O O O Si O Si O O O O O O Si Si O O O Si O O Si Si O O Si O O O Si Si O O O Si O Si O Si O O O O O Si Si Si O O Si Si O Si O Si O Si O O O Si O O O Si O O O Hf O O O Hf Hf Hf O O O Hf Hf O O O O O O O O O O O Hf O O Hf O Hf O Hf O O Hf Hf O O Hf O O Hf Hf Hf O O O O O Hf Hf Hf O O O O O O Hf O O O Hf Hf O O Hf Hf O O Ba Y Y O O Ba O Ba O O O O Ba Ba O O Ba", "tags": "10001101011011010100010001101011110100110100101110011000110110110010001012112222121121221212222111111221211221212112211222212111121221121112221211111111111111111", "positions_angstrom": [[2.237, 4.29, 12.06], [0.661, 9.747, 8.361], [6.392, 0.08, 6.096], [7.056, 6.276, 7.986], [8.747, 1.133, 11.775], [6.646, 4.574, 9.938], [3.548, 4.322, 8.608], [2.025, 9.157, 10.85], [1.014, 5.761, 5.738], [0.267, 0.142, 12.772], [2.522, 9.89, 13.954], [2.032, 4.522, 6.037], [5.93, 9.276, 16.642], [6.494, 9.589, 10.154], [0.21, 8.219, 6.243], [8.503, 2.258, 9.669], [8.786, 9.761, 7.086], [3.52, 5.341, 9.862], [6.623, 9.384, 8.51], [3.448, 2.837, 9.255], [7.683, 5.137, 8.917], [0.989, 9.61, 13.766], [4.848, 4.446, 7.638], [6.923, 8.059, 6.16], [3.56, 4.6, 5.385], [10.345, 5.985, 9.668], [4.751, 4.692, 12.152], [0.083, 6.417, 8.149], [1.573, 10.186, 9.624], [8.781, 2.547, 8.11], [6.47, 0.745, 10.489], [0.279, 2.685, 12.116], [10.029, 10.333, 16.487], [4.301, 0.75, 15.93], [0.452, 0.403, 5.982], [10.336, 5.179, 12.769], [10.4, 6.648, 6.539], [6.131, 1.59, 6.663], [0.42, 4.555, 10.2], [6.932, 0.767, 15.184], [1.228, 3.154, 5.588], [0.628, 4.216, 11.797], [7.602, 1.926, 7.222], [0.953, 1.858, 6.549], [0.553, 7.099, 10.595], [5.069, 4.354, 6.032], [8.76, 5.99, 9.889], [7.688, 8.878, 10.937], [6.845, 2.879, 11.979], [2.431, 1.623, 7.158], [10.278, 2.245, 7.603], [10.362, 1.226, 11.667], [7.542, 1.867, 10.918], [3.51, 1.493, 8.351], [5.62, 2.829, 5.711], [5.017, 1.381, 7.817], [5.59, 10.421, 15.452], [5.458, 3.262, 12.81], [8.871, 6.285, 6.053], [3.385, 5.247, 11.474], [0.666, 0.837, 10.32], [7.275, 6.494, 6.394], [5.802, 3.747, 14.308], [1.625, 7.739, 11.574], [2.263, 4.556, 7.649], [8.531, 4.134, 7.978], [5.107, 9.141, 10.884], [10.399, 9.663, 6.915], [6.222, 5.468, 5.639], [3.064, 0.186, 9.16], [8.022, 7.21, 13.93], [7.186, 9.444, 6.975], [7.848, 8.815, 19.82], [4.103, 10.144, 24.603], [6.135, 6.526, 18.805], [9.366, 7.579, 20.477], [9.34, 2.498, 22.601], [7.6, 7.704, 24.557], [7.605, 10.147, 24.605], [5.851, 3.745, 24.185], [5.994, 2.318, 20.301], [7.602, 1.087, 23.08], [9.69, 1.098, 18.985], [4.128, 1.64, 20.847], [4.101, 2.451, 24.552], [0.975, 10.478, 19.377], [4.106, 6.332, 23.079], [9.352, 10.468, 22.791], [8.629, 9.749, 17.0], [4.1, 4.895, 24.611], [0.598, 6.485, 21.002], [2.346, 2.491, 22.6], [0.606, 4.891, 24.615], [9.348, 7.745, 22.6], [5.854, 10.468, 22.788], [8.833, 3.618, 18.373], [0.409, 3.494, 19.912], [5.842, 4.011, 19.085], [2.3, 2.68, 20.457], [0.311, 8.895, 20.356], [2.358, 6.64, 18.631], [5.855, 8.996, 24.177], [5.848, 2.495, 22.597], [4.235, 5.498, 18.748], [7.601, 4.896, 24.615], [9.272, 2.373, 20.512], [5.396, 9.26, 19.29], [0.596, 2.449, 24.556], [9.35, 3.746, 24.19], [5.999, 7.826, 20.395], [5.854, 5.216, 22.795], [4.377, 5.265, 16.844], [7.602, 6.335, 23.085], [4.143, 6.835, 20.743], [9.288, 6.376, 18.851], [2.356, 8.993, 24.178], [0.606, 6.329, 23.083], [6.999, 9.999, 18.298], [7.615, 6.436, 20.963], [2.362, 7.74, 22.593], [7.595, 2.453, 24.558], [4.11, 7.702, 24.551], [9.354, 5.219, 22.803], [2.202, 7.639, 20.377], [4.102, 1.082, 23.078], [0.163, 2.686, 17.909], [1.103, 4.154, 16.974], [7.583, 1.184, 20.985], [0.681, 1.218, 21.04], [0.611, 7.7, 24.55], [10.083, 1.472, 16.306], [2.354, 5.213, 22.793], [9.353, 8.998, 24.183], [9.173, 5.579, 16.171], [0.95, 7.053, 16.007], [0.604, 10.14, 24.608], [7.64, 5.025, 19.345], [0.251, 5.913, 17.372], [3.264, 4.184, 19.821], [2.35, 10.465, 22.789], [0.601, 1.081, 23.082], [2.352, 3.745, 24.185], [2.639, 9.364, 19.487], [5.855, 7.744, 22.593], [6.6, 6.721, 15.946], [9.975, 6.545, 14.365], [4.173, 10.347, 12.461], [0.846, 8.115, 12.999], [7.705, 3.7, 20.782], [7.489, 2.873, 16.138], [1.895, 1.747, 18.641], [3.441, 3.13, 15.603], [0.758, 9.884, 17.443], [4.447, 2.0, 12.75], [10.43, 9.58, 15.016], [6.493, 1.368, 18.561], [8.012, 9.69, 13.414], [6.799, 6.525, 11.633], [5.364, 9.538, 14.064], [2.931, 6.804, 11.883], [3.039, 8.836, 16.844]]}, "structure_after_r2SCAN": {"cell_angstrom": [10.5, 10.5, 30.0], "elements": "O O O O O O Si O O O O Si O Si O O O O O O Si Si O O O Si O O Si Si O O Si O O O Si Si O O O Si O Si O Si O O O O O Si Si Si O O Si Si O Si O Si O Si O O O Si O O O Si O O O Hf O O O Hf Hf Hf O O O Hf Hf O O O O O O O O O O O Hf O O Hf O Hf O Hf O O Hf Hf O O Hf O O Hf Hf Hf O O O O O Hf Hf Hf O O O O O O Hf O O O Hf Hf O O Hf Hf O O Ba Y Y O O Ba O Ba O O O O Ba Ba O O Ba", "tags": "10001101011011010100010001101011110100110100101110011000110110110010001012112222121121221212222111111221211221212112211222212111121221121112221211111111111111111", "positions_angstrom": [[2.37, 4.089, 11.871], [0.661, 9.747, 8.361], [6.392, 0.08, 6.096], [7.056, 6.276, 7.986], [8.842, 1.006, 11.797], [6.624, 4.598, 9.924], [3.548, 4.322, 8.608], [2.161, 8.955, 10.666], [1.014, 5.761, 5.738], [0.317, 0.121, 13.012], [2.734, 9.833, 13.736], [2.032, 4.522, 6.037], [6.25, 8.665, 16.578], [6.603, 9.481, 10.152], [0.21, 8.219, 6.243], [8.531, 2.16, 9.652], [8.786, 9.761, 7.086], [3.607, 5.343, 9.845], [6.623, 9.384, 8.51], [3.448, 2.837, 9.255], [7.683, 5.137, 8.917], [1.218, 9.45, 13.672], [4.848, 4.446, 7.638], [6.923, 8.059, 6.16], [3.56, 4.6, 5.385], [10.375, 5.868, 9.637], [4.858, 4.583, 12.162], [0.083, 6.417, 8.149], [1.621, 10.091, 9.615], [8.781, 2.547, 8.11], [6.531, 0.613, 10.604], [0.334, 2.61, 12.142], [10.456, 9.617, 16.486], [4.642, 0.249, 15.991], [0.452, 0.403, 5.982], [10.606, 5.146, 12.695], [10.4, 6.648, 6.539], [6.131, 1.59, 6.663], [0.414, 4.401, 10.12], [7.25, 0.272, 15.309], [1.228, 3.154, 5.588], [0.75, 4.102, 11.708], [7.602, 1.926, 7.222], [0.953, 1.858, 6.549], [0.694, 6.904, 10.546], [5.069, 4.354, 6.032], [8.795, 5.926, 9.898], [7.852, 8.794, 10.86], [6.977, 2.837, 11.902], [2.431, 1.623, 7.158], [10.278, 2.245, 7.603], [10.455, 1.117, 11.788], [7.645, 1.739, 10.934], [3.51, 1.493, 8.351], [5.62, 2.829, 5.711], [5.017, 1.381, 7.817], [5.901, 9.903, 15.492], [5.659, 3.211, 12.819], [8.871, 6.285, 6.053], [3.509, 5.128, 11.447], [0.753, 0.65, 10.476], [7.275, 6.494, 6.394], [6.105, 3.714, 14.27], [1.785, 7.587, 11.453], [2.263, 4.556, 7.649], [8.531, 4.134, 7.978], [5.252, 8.947, 10.882], [10.399, 9.663, 6.915], [6.222, 5.468, 5.639], [3.064, 0.186, 9.16], [8.258, 6.976, 13.855], [7.186, 9.444, 6.975], [8.447, 8.012, 19.746], [4.765, 9.326, 24.597], [6.748, 5.728, 18.781], [10.008, 6.83, 20.461], [10.002, 1.679, 22.596], [8.262, 6.885, 24.552], [8.268, 9.328, 24.6], [6.513, 2.926, 24.18], [6.636, 1.529, 20.324], [8.264, 0.268, 23.075], [10.22, 0.354, 18.942], [4.756, 0.866, 20.825], [4.763, 1.633, 24.547], [1.529, 9.702, 19.294], [4.768, 5.513, 23.074], [10.015, 9.649, 22.786], [9.053, 8.985, 16.921], [4.762, 4.076, 24.605], [1.262, 5.724, 20.959], [3.008, 1.672, 22.594], [1.268, 4.072, 24.61], [10.01, 6.926, 22.594], [6.517, 9.65, 22.782], [9.425, 3.139, 18.02], [0.929, 2.691, 19.851], [6.488, 3.207, 19.119], [2.92, 1.848, 20.401], [0.932, 8.156, 20.385], [3.253, 5.98, 18.633], [6.517, 8.178, 24.172], [6.51, 1.676, 22.592], [4.859, 4.677, 18.755], [8.263, 4.077, 24.609], [9.941, 1.502, 20.57], [5.955, 8.437, 19.321], [1.258, 1.63, 24.55], [10.012, 2.927, 24.184], [6.635, 7.014, 20.391], [6.516, 4.397, 22.79], [4.98, 4.261, 16.884], [8.265, 5.516, 23.08], [4.8, 6.023, 20.812], [9.878, 5.662, 18.817], [3.018, 8.175, 24.172], [1.268, 5.51, 23.077], [7.462, 9.202, 18.247], [8.275, 5.636, 20.956], [3.024, 6.922, 22.588], [8.257, 1.634, 24.552], [4.772, 6.883, 24.545], [10.016, 4.4, 22.797], [2.866, 6.88, 20.363], [4.764, 0.264, 23.072], [0.646, 1.955, 17.845], [1.469, 3.412, 16.779], [8.21, 0.367, 20.996], [1.317, 0.407, 21.016], [1.273, 6.881, 24.544], [10.582, 0.728, 16.305], [3.016, 4.394, 22.787], [10.016, 8.179, 24.177], [9.322, 5.1, 15.891], [1.26, 6.341, 16.028], [1.266, 9.322, 24.603], [8.269, 4.286, 19.315], [0.326, 5.042, 17.097], [3.822, 3.398, 19.812], [3.013, 9.646, 22.784], [1.264, 0.262, 23.077], [3.014, 2.926, 24.18], [3.191, 8.609, 19.384], [6.517, 6.925, 22.588], [6.854, 6.006, 15.678], [10.25, 6.437, 14.319], [4.491, 10.239, 12.47], [1.013, 8.033, 12.832], [8.435, 2.873, 20.663], [7.322, 2.39, 16.436], [2.43, 0.984, 18.591], [3.647, 2.528, 15.456], [1.181, 9.078, 17.407], [4.682, 1.914, 12.882], [10.814, 8.974, 14.964], [7.043, 0.57, 18.587], [8.293, 9.444, 13.415], [6.834, 6.506, 11.632], [5.636, 9.22, 13.999], [3.053, 6.661, 11.908], [3.44, 7.98, 16.831]]}, "run_times": ["melt and quench of 2 cells with the learned potential PET-MAD, 64 runs (161 atoms): 1,936 to 6,638 s each on 4 vCPUs (AMD EPYC, Intel Xeon).", "r²SCAN relaxation, 128 runs (161 atoms): 107 to 960 s each on 16 vCPUs (AMD EPYC, Intel Xeon).", "HSE06 single point, 4 runs (161 atoms): 423 to 945 s each on 16 vCPUs (AMD EPYC, Intel Xeon)."]}